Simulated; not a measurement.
{"material": "amorphous SiO₂/largely crystalline HfO₂ with an oxide layer of 50% Ca and 50% Zr", "family": "dipole layers between amorphous silica and largely crystalline hafnia", "design": {"dopant": "Zr", "codopant": "Ca", "share": 50}, "added_cations_1e14_per_cm2": {"Ca": 3.63, "Zr": 3.63}, "method": "Learned potentials made this structure. NEP89 quenched the two films, and PET-MAD relaxed them, and then, with every mass set to 25 u, melted the middle of the stack at 5000 K, held it at 3200 K for 4.5 ps, cooled it to 1400 K in 9 ps and then to 100 K, and relaxed it. r²SCAN at 500 eV (PAW, Γ point, dipole correction) then relaxed it for up to 12 steps, towards 0.12 eV/Å. Atoms tagged 0 stayed where the potentials put them, and those tagged 2 moved as one body. The undoped stacks' and crystalline oxides' values were calculated beforehand in the DFT code, with the same PAW files. A threshold shift is the vacuum step of a blank, which is the same stack with a layer of HfO₂, less this stack's.", "check_against_measurements": "This method missed its check: for six elements, differences between mean shifts were 0.32 V off, where 0.25 was allowed and predicting no change gives 0.44. That supports a large change's direction, and not its size. The other quantities are unchecked. No measured shift was compared for Ca. No measured shift was compared for Zr.", "limits": "There is no silicon channel, gate metal or fixed charge, and the layer was put at the interface by hand. The potentials have no explicit long-range electrostatics. PET-MAD's energies favour large dipoles more than r²SCAN's do, so it probably exaggerates differences between layers. The slab's free faces can set its gap. The melt's height is fixed by an assumed volume for each oxide, which the added thickness mostly repeats.", "note": "This is one small glass. Its step scatters from glass to glass by 0.6 to 1.2 V, depending on the layer, so only the mean of many is a prediction. A state's shares are as the DFT code divides it among the atoms, and another division would give other shares.", "zero_of_the_shifts": "The blank only adds HfO₂ to HfO₂, which should shift nothing, yet its vacuum step lies 0.26 ± 0.05 V from that of the stack with no layer, for an unknown cause. So the zero of these shifts is unsure by about that much, and those from the blank were mostly more negative than the measured ones.", "threshold_shift_of_all_cells_V": {"mean": -0.482, "standard_error": 0.075, "cells": 127, "mean_from_the_stack_with_no_layer": -0.213}, "r2SCAN": {"vacuum_step_hafnia_less_silica_eV": -0.799, "slab_gap_eV": 4.322, "highest_filled_state_shares": {"Si": 0.01, "O": 0.95, "Hf": 0.02, "Zr": 0.01, "Ca": 0.01}, "lowest_empty_state_shares": {"Si": 0.0, "O": 0.41, "Hf": 0.48, "Zr": 0.11, "Ca": 0.0}, "threshold_shift_V": -0.605, "largest_force_left_eV_per_angstrom": 0.965, "dopants": {"Ca": {"effective_coordination_number": 4.33, "oxygen_bond_angstrom": 2.293, "share_of_its_oxygens_on_Si": 0.53, "share_of_its_oxygens_on_Hf": 0.35}, "Zr": {"effective_coordination_number": 4.36, "oxygen_bond_angstrom": 2.032, "share_of_its_oxygens_on_Si": 0.11, "share_of_its_oxygens_on_Hf": 0.72}}, "Si_O_Si_bridges": 45, "oxygens_on_one_Si": 6, "O_O_bonds": 0}, "structure_from_the_learned_potentials": {"cell_angstrom": [10.5, 10.5, 29.0], "elements": "Si O Si O O Si Si O Si O O O O Si O Si O O O O Si O Si O O Si Si Si O O O O Si O O Si O O O Si O O O Si O Si O O O O O O O Si Si O O O O O O O Si Si Si O Si O O Si O O O Hf O O O Hf Hf O Hf O O O O O O O O O O Hf O O O Hf O O O Hf O O O O O Hf O O O Hf O Hf O Hf Hf O Hf O O O O O Hf Hf O Hf Hf O O O Hf O Hf Hf O O Hf O O O Hf O Hf Hf O Zr Zr Zr Ca Ca O O O Ca O O O Ca O Zr O O O O", "tags": "00001100011011111111101000011110101011010100110101001100111000000000110012211121221212212221111111212211222122122122121112221111221221122122211111111111111111111111", "positions_angstrom": [[4.75, 7.036, 8.747], [2.42, 5.132, 6.001], [0.911, 1.338, 6.266], [9.968, 1.146, 5.497], [8.482, 1.059, 12.118], [7.237, 5.566, 9.416], [4.015, 5.354, 6.378], [6.361, 6.863, 8.957], [9.177, 10.267, 5.93], [10.067, 8.117, 9.704], [5.711, 0.84, 11.964], [8.077, 5.046, 8.099], [4.276, 2.433, 14.496], [4.337, 0.572, 11.137], [6.123, 4.67, 10.226], [9.55, 8.34, 11.263], [4.61, 4.033, 12.353], [6.7, 5.704, 17.81], [4.534, 0.787, 9.55], [2.072, 8.66, 9.828], [1.415, 4.64, 9.522], [4.184, 5.686, 7.987], [3.09, 8.204, 11.012], [8.884, 2.545, 8.212], [4.571, 6.675, 5.59], [6.017, 2.934, 6.354], [1.333, 4.062, 6.594], [7.091, 1.612, 11.489], [8.876, 4.543, 15.902], [9.469, 4.602, 12.766], [3.952, 9.532, 11.516], [9.097, 10.41, 7.57], [1.996, 2.635, 11.796], [2.568, 8.235, 5.61], [2.217, 3.418, 13.228], [8.727, 3.839, 7.238], [8.008, 8.561, 11.503], [7.037, 1.35, 9.864], [7.56, 3.459, 6.149], [9.62, 5.44, 11.428], [10.188, 4.301, 6.601], [7.018, 3.122, 12.022], [1.618, 2.688, 5.76], [0.97, 7.788, 8.962], [1.565, 6.25, 9.171], [9.964, 0.695, 11.556], [4.386, 8.223, 7.686], [3.115, 1.44, 11.741], [6.209, 0.022, 7.605], [9.852, 0.744, 9.959], [0.701, 8.116, 7.428], [10.209, 9.089, 5.409], [2.243, 3.696, 10.595], [3.786, 3.786, 13.726], [6.171, 10.5, 5.975], [0.667, 1.459, 7.865], [8.317, 5.87, 10.557], [6.564, 5.77, 12.74], [4.237, 7.3, 10.261], [5.818, 1.536, 5.514], [7.659, 10.104, 5.4], [1.819, 3.884, 8.116], [4.148, 8.184, 6.064], [5.887, 1.155, 8.715], [1.2, 8.951, 6.124], [4.926, 4.071, 5.961], [9.696, 1.158, 8.456], [5.078, 9.391, 5.474], [10.472, 4.638, 10.263], [6.12, 4.491, 11.882], [1.77, 10.483, 6.135], [5.759, 2.565, 7.924], [3.936, 0.52, 16.419], [4.34, 2.446, 23.176], [0.34, 9.45, 21.588], [6.711, 4.162, 19.942], [4.106, 5.697, 17.875], [5.696, 9.361, 19.467], [7.006, 7.696, 22.073], [1.839, 9.46, 17.85], [4.343, 5.945, 23.175], [3.197, 0.697, 23.598], [9.469, 0.643, 19.677], [5.639, 7.695, 23.546], [6.981, 0.81, 15.957], [0.342, 5.948, 21.587], [5.591, 9.449, 21.589], [9.461, 4.503, 19.011], [0.387, 4.196, 23.542], [8.116, 2.446, 21.784], [8.119, 5.947, 21.782], [2.751, 4.2, 18.476], [6.668, 7.631, 20.008], [6.681, 2.402, 17.93], [4.102, 2.686, 17.822], [5.582, 5.9, 19.453], [0.565, 1.854, 11.962], [1.502, 0.752, 19.829], [8.447, 4.196, 23.595], [8.023, 4.109, 17.55], [5.588, 2.448, 21.589], [3.198, 7.697, 23.597], [1.564, 2.52, 17.942], [9.611, 7.784, 19.224], [0.337, 2.445, 21.585], [9.592, 2.445, 23.172], [3.196, 4.197, 23.6], [4.331, 7.936, 19.052], [5.638, 4.195, 23.545], [9.595, 9.445, 23.176], [6.817, 0.696, 19.89], [9.591, 5.945, 23.173], [0.39, 0.697, 23.545], [5.405, 2.059, 16.181], [1.755, 4.197, 22.072], [2.868, 9.447, 21.785], [2.827, 0.83, 18.081], [5.591, 5.946, 21.588], [6.738, 9.496, 17.753], [1.596, 7.754, 19.89], [1.403, 4.13, 19.98], [8.449, 0.698, 23.6], [4.342, 9.447, 23.174], [7.005, 0.696, 22.074], [5.494, 9.371, 14.194], [0.207, 9.484, 19.318], [6.827, 9.227, 15.597], [0.633, 6.124, 14.726], [2.866, 2.447, 21.787], [2.869, 5.945, 21.786], [5.415, 2.508, 19.529], [5.638, 0.698, 23.547], [1.755, 0.696, 22.07], [2.736, 7.566, 17.965], [3.433, 7.376, 16.061], [8.117, 9.447, 21.792], [1.757, 7.696, 22.071], [5.993, 3.992, 15.922], [8.448, 7.694, 23.599], [0.389, 7.698, 23.544], [7.004, 4.196, 22.071], [9.212, 2.338, 17.804], [8.068, 0.691, 18.12], [0.059, 2.439, 19.37], [2.672, 7.477, 12.37], [2.191, 7.061, 14.383], [0.073, 6.121, 19.502], [10.371, 9.876, 15.473], [3.502, 10.408, 14.306], [6.111, 8.001, 12.35], [4.33, 0.559, 19.35], [0.055, 1.146, 14.929], [1.534, 5.89, 18.015], [10.351, 3.418, 14.479], [8.662, 8.932, 14.879], [10.116, 6.944, 11.973], [9.685, 9.996, 17.443], [8.726, 6.252, 14.344], [6.552, 7.165, 15.481], [5.248, 5.837, 16.083], [4.174, 4.182, 19.882], [1.585, 9.005, 14.746], [3.718, 5.162, 14.615], [10.376, 9.664, 11.921]]}, "structure_after_r2SCAN": {"cell_angstrom": [10.5, 10.5, 29.0], "elements": "Si O Si O O Si Si O Si O O O O Si O Si O O O O Si O Si O O Si Si Si O O O O Si O O Si O O O Si O O O Si O Si O O O O O O O Si Si O O O O O O O Si Si Si O Si O O Si O O O Hf O O O Hf Hf O Hf O O O O O O O O O O Hf O O O Hf O O O Hf O O O O O Hf O O O Hf O Hf O Hf Hf O Hf O O O O O Hf Hf O Hf Hf O O O Hf O Hf Hf O O Hf O O O Hf O Hf Hf O Zr Zr Zr Ca Ca O O O Ca O O O Ca O Zr O O O O", "tags": "00001100011011111111101000011110101011010100110101001100111000000000110012211121221212212221111111212211222122122122121112221111221221122122211111111111111111111111", "positions_angstrom": [[4.75, 7.036, 8.747], [2.42, 5.132, 6.001], [0.911, 1.338, 6.266], [9.968, 1.146, 5.497], [8.406, 1.015, 12.122], [7.188, 5.527, 9.403], [4.015, 5.354, 6.378], [6.361, 6.863, 8.957], [9.177, 10.267, 5.93], [10.074, 8.092, 9.681], [5.574, 0.89, 11.909], [8.077, 5.046, 8.099], [4.262, 2.133, 14.322], [4.235, 0.572, 11.032], [6.035, 4.646, 10.189], [9.531, 8.366, 11.207], [4.485, 3.737, 12.188], [7.167, 5.322, 17.196], [4.506, 0.741, 9.462], [2.089, 8.713, 9.722], [1.364, 4.679, 9.483], [4.184, 5.686, 7.987], [3.064, 8.222, 10.916], [8.884, 2.545, 8.212], [4.571, 6.675, 5.59], [6.017, 2.934, 6.354], [1.333, 4.062, 6.594], [7.022, 1.574, 11.484], [9.327, 4.358, 15.669], [9.564, 4.587, 12.68], [3.854, 9.55, 11.492], [9.097, 10.41, 7.57], [1.892, 2.615, 11.709], [2.568, 8.235, 5.61], [2.149, 3.252, 13.191], [8.727, 3.839, 7.238], [7.998, 8.684, 11.267], [7.017, 1.323, 9.867], [7.56, 3.459, 6.149], [9.581, 5.458, 11.363], [10.188, 4.301, 6.601], [6.993, 3.102, 11.978], [1.618, 2.688, 5.76], [0.97, 7.788, 8.962], [1.607, 6.274, 9.161], [9.892, 0.678, 11.549], [4.386, 8.223, 7.686], [2.951, 1.409, 11.497], [6.209, 0.022, 7.605], [9.782, 0.7, 9.951], [0.701, 8.116, 7.428], [10.209, 9.089, 5.409], [2.12, 3.78, 10.614], [3.749, 3.51, 13.633], [6.171, 10.5, 5.975], [0.667, 1.459, 7.865], [8.171, 5.851, 10.635], [6.179, 5.613, 12.802], [4.292, 7.369, 10.243], [5.818, 1.536, 5.514], [7.659, 10.104, 5.4], [1.819, 3.884, 8.116], [4.148, 8.184, 6.064], [5.887, 1.155, 8.715], [1.2, 8.951, 6.124], [4.926, 4.071, 5.961], [9.696, 1.158, 8.456], [5.078, 9.391, 5.474], [10.362, 4.743, 10.097], [5.952, 4.358, 11.832], [1.77, 10.483, 6.135], [5.759, 2.565, 7.924], [4.676, 0.151, 16.042], [5.021, 2.192, 22.603], [1.021, 9.196, 21.014], [7.409, 3.903, 19.355], [4.66, 5.505, 17.28], [6.338, 9.12, 18.918], [7.687, 7.442, 21.5], [2.494, 9.219, 17.381], [5.023, 5.69, 22.602], [3.878, 0.442, 23.025], [10.134, 0.372, 19.124], [6.32, 7.44, 22.972], [7.455, 0.639, 15.262], [1.023, 5.694, 21.014], [6.271, 9.194, 21.016], [10.146, 4.178, 18.683], [1.068, 3.942, 22.969], [8.797, 2.192, 21.211], [8.799, 5.692, 21.209], [3.38, 3.955, 17.866], [7.331, 7.389, 19.414], [7.274, 2.158, 17.333], [4.712, 2.409, 17.314], [6.164, 5.702, 18.846], [0.421, 1.927, 11.846], [2.159, 0.506, 19.305], [9.127, 3.942, 23.022], [8.616, 3.845, 17.353], [6.268, 2.193, 21.016], [3.879, 7.443, 23.024], [2.194, 2.24, 17.38], [10.273, 7.52, 18.652], [1.018, 2.191, 21.012], [10.272, 2.191, 22.599], [3.876, 3.943, 23.027], [4.988, 7.677, 18.52], [6.318, 3.941, 22.972], [10.275, 9.191, 22.603], [7.498, 0.465, 19.329], [10.272, 5.691, 22.6], [1.071, 0.443, 22.971], [5.918, 1.85, 15.647], [2.436, 3.942, 21.498], [3.549, 9.193, 21.212], [3.487, 0.564, 17.6], [6.271, 5.692, 21.015], [7.346, 9.345, 17.204], [2.246, 7.47, 19.345], [2.115, 3.871, 19.41], [9.129, 0.444, 23.027], [5.023, 9.192, 22.601], [7.686, 0.442, 21.501], [5.817, 9.107, 13.698], [0.858, 9.216, 18.763], [7.184, 9.08, 15.073], [0.809, 6.54, 14.812], [3.546, 2.193, 21.214], [3.55, 5.691, 21.212], [6.047, 2.261, 18.976], [6.319, 0.444, 22.974], [2.435, 0.441, 21.497], [3.36, 7.316, 17.455], [3.968, 7.295, 15.547], [8.798, 9.192, 21.218], [2.438, 7.442, 21.498], [6.285, 3.729, 15.096], [9.129, 7.439, 23.026], [1.07, 7.443, 22.97], [7.685, 3.942, 21.498], [9.836, 2.101, 17.303], [8.733, 0.432, 17.595], [0.737, 2.179, 18.84], [2.554, 7.3, 12.086], [2.502, 6.962, 14.125], [0.746, 5.866, 18.95], [10.732, 9.563, 14.873], [3.937, 10.254, 13.986], [6.221, 7.755, 11.982], [4.983, 0.334, 18.888], [0.187, 0.855, 14.406], [2.135, 5.633, 17.449], [10.272, 3.004, 14.164], [8.995, 8.662, 14.38], [10.025, 6.959, 11.934], [10.293, 9.72, 16.893], [9.13, 6.224, 14.369], [7.006, 7.007, 15.107], [5.698, 5.587, 15.384], [4.852, 3.976, 19.265], [2.113, 8.99, 14.32], [3.747, 4.884, 14.498], [10.378, 9.658, 11.902]]}, "run_times": ["melt and quench of 2 cells with the learned potential PET-MAD, 64 runs (164 atoms): 1,963 to 5,732 s each on 4 vCPUs (AMD EPYC, Intel Xeon).", "r²SCAN relaxation, 127 runs (164 atoms): 104 to 916 s each on 16 vCPUs (AMD EPYC, Intel Xeon).", "HSE06 single point, 4 runs (164 atoms): 477 to 692 s each on 16 vCPUs (AMD EPYC, Intel Xeon)."]}